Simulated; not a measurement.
{"material": "amorphous Si₀.₈Al₀.₂N₁.₂₇ on 4H-SiC", "family": "amorphous insulators on GaN and silicon carbide", "design": {"channel": "4H-SiC", "host": "Si", "guest": "Al", "share": 0.2, "nitrogen": 1}, "what": "one periodic stack of amorphous Si₀.₈Al₀.₂N₁.₂₇ and 4H-SiC(0001), with two interfaces", "formula": "Al12C120H24N84Si168", "method": "Quenched from the melt with the learned potential PET-MAD, and partly relaxed in r²SCAN with the channel's inner planes held. The barriers use this stack's line-up, HSE06 edges for the channel, and dielectric-dependent PBE0 edges for the vibrating glass. The channel is two mirrored halves, whose backs are capped with hydrogen and face each other across a gap.", "check_against_measurements": {"summary": "Barriers for holes were compared with 18 photoemission values from three groups, mostly of simple oxides on GaN. A change of insulator within one group's values was 0.63 eV off, against 1.03 eV for predicting no change, but among the metal oxides alone it was hardly better than predicting no change. Barriers for electrons failed the same check (1.6 eV off, no better than no change), and oxynitrides, the interface's own dipole and the other properties are unchecked.", "properties": {"barrier for holes": {"bar": "missed, with an error in a change of 0.63 eV, where 0.5 was allowed and predicting no change gives 1.03", "least_change_taken_as_resolved": "0.65 eV"}}, "failed": {"barrier for electrons": "an error in a change of 1.63 eV, against a bar of 0.50 and 1.60 for predicting no change"}}, "known_limit": "Against 12 measured cases on GaN and SiC, ten of this method's conduction edges were within about 0.8 eV, as often high as low. MgO's was about 3 eV too low, and that of an oxide of Al and Ti 1.5 eV too high. So a change in the barrier for electrons between insulators was no better than predicting none.", "caveats": ["By our own rule, a cell is partly crystallised if its cations' strongest Bragg peak is over half a perfect crystal's. Glassy ones have 0.15 to 0.4 of it, and some lie between.", "The hybrid's gaps of these glasses can miss those of real films by about 2 eV either way. Silica's is 9.9 eV against a measured 8.9 (Afanas'ev and Stesmans, 2000), and MgO's barriers on GaN are 2.3 eV for holes and 0.1 for electrons, against a measured 1.2 and 2.8 (Supardan and colleagues, 2019)."], "quench_ps": 13.8, "partly_crystallised": false, "strongest_bragg_peak_of_the_cations": 0.233, "barriers_ev": {"electrons": 1.31, "holes": 0.456}, "r2scan_gap_at_one_k_point_ev": 2.356, "largest_force_left_ev_angstrom": 0.068, "structure_from_learned_potential": {"lattice_angstrom": [[9.228, 5.328, 0.0], [-9.228, 5.328, 0.0], [0.0, 0.0, 46.721]], "sites_fractional": [["Si", 0.0082, 0.5128, 0.5876], ["Si", 0.1717, 0.8392, 0.5858], ["Si", 0.0056, 0.0037, 0.5891], ["Si", 0.1705, 0.3436, 0.5876], ["Si", 0.341, 0.677, 0.5845], ["Si", 0.337, 0.1716, 0.587], ["Si", 0.5032, 0.5067, 0.5859], ["Si", 0.6735, 0.8433, 0.5851], ["Si", 0.5052, 0.0125, 0.5844], ["Si", 0.6684, 0.3439, 0.5873], ["Si", 0.8326, 0.6729, 0.5876], ["Si", 0.8387, 0.1804, 0.5891], ["C", 0.1722, 0.6741, 0.5725], ["C", 0.3356, 0.0062, 0.572], ["C", 0.1694, 0.1728, 0.5753], ["C", 0.3369, 0.5067, 0.5729], ["C", 0.5061, 0.8436, 0.5723], ["C", 0.5012, 0.3386, 0.5728], ["C", 0.669, 0.6731, 0.5723], ["C", 0.8421, 0.0112, 0.5745], ["C", 0.673, 0.1786, 0.5733], ["C", 0.8376, 0.508, 0.5748], ["C", 0.002, 0.8372, 0.5737], ["C", 0.0044, 0.3426, 0.5738], ["Si", 0.1671, 0.6675, 0.5323], ["Si", 0.3334, 0.001, 0.5322], ["Si", 0.1666, 0.1673, 0.5336], ["Si", 0.3337, 0.5006, 0.5325], ["Si", 0.501, 0.8349, 0.5321], ["Si", 0.4999, 0.3337, 0.5326], ["Si", 0.6672, 0.6676, 0.5324], ["Si", 0.8358, 0.0026, 0.5334], ["Si", 0.6683, 0.1692, 0.5328], ["Si", 0.834, 0.5012, 0.5333], ["Si", 0.9997, 0.8338, 0.5331], ["Si", 0.0004, 0.3346, 0.5332], ["C", 0.1667, 0.5, 0.5193], ["C", 0.3333, 0.8333, 0.5193], ["C", 0.1667, 1.0, 0.5193], ["C", 0.3333, 0.3333, 0.5193], ["C", 0.5, 0.6667, 0.5193], ["C", 0.5, 0.1667, 0.5193], ["C", 0.6667, 0.5, 0.5193], ["C", 0.8333, 0.8333, 0.5193], ["C", 0.6667, 1.0, 0.5193], ["C", 0.8333, 0.3333, 0.5193], ["C", 0.0, 0.6667, 0.5193], ["C", 0.0, 0.1667, 0.5193], ["Si", 0.1667, 0.5, 0.4788], ["Si", 0.3333, 0.8333, 0.4788], ["Si", 0.1667, 1.0, 0.4788], ["Si", 0.3333, 0.3333, 0.4788], ["Si", 0.5, 0.6667, 0.4788], ["Si", 0.5, 0.1667, 0.4788], ["Si", 0.6667, 0.5, 0.4788], ["Si", 0.8333, 0.8333, 0.4788], ["Si", 0.6667, 1.0, 0.4788], ["Si", 0.8333, 0.3333, 0.4788], ["Si", 0.0, 0.6667, 0.4788], ["Si", 0.0, 0.1667, 0.4788], ["C", 0.1667, 0.6667, 0.4653], ["C", 0.3333, 0.0, 0.4653], ["C", 0.1667, 0.1667, 0.4653], ["C", 0.3333, 0.5, 0.4653], ["C", 0.5, 0.8333, 0.4653], ["C", 0.5, 0.3333, 0.4653], ["C", 0.6667, 0.6667, 0.4653], ["C", 0.8333, 0.0, 0.4653], ["C", 0.6667, 0.1667, 0.4653], ["C", 0.8333, 0.5, 0.4653], ["C", 0.0, 0.8333, 0.4653], ["C", 0.0, 0.3333, 0.4653], ["Si", 0.1667, 0.6667, 0.4249], ["Si", 0.3333, 0.0, 0.4249], ["Si", 0.1667, 0.1667, 0.4249], ["Si", 0.3333, 0.5, 0.4249], ["Si", 0.5, 0.8333, 0.4249], ["Si", 0.5, 0.3333, 0.4249], ["Si", 0.6667, 0.6667, 0.4249], ["Si", 0.8333, 0.0, 0.4249], ["Si", 0.6667, 0.1667, 0.4249], ["Si", 0.8333, 0.5, 0.4249], ["Si", 0.0, 0.8333, 0.4249], ["Si", 0.0, 0.3333, 0.4249], ["C", 1.0, 0.5, 0.4115], ["C", 0.1667, 0.8333, 0.4115], ["C", 0.0, 0.0, 0.4115], ["C", 0.1667, 0.3333, 0.4115], ["C", 0.3333, 0.6667, 0.4115], ["C", 0.3333, 0.1667, 0.4115], ["C", 0.5, 0.5, 0.4115], ["C", 0.6667, 0.8333, 0.4115], ["C", 0.5, 1.0, 0.4115], ["C", 0.6667, 0.3333, 0.4115], ["C", 0.8333, 0.6667, 0.4115], ["C", 0.8333, 0.1667, 0.4115], ["Si", 1.0, 0.5, 0.371], ["Si", 0.1667, 0.8333, 0.371], ["Si", 0.0, 0.0, 0.371], ["Si", 0.1667, 0.3333, 0.371], ["Si", 0.3333, 0.6667, 0.371], ["Si", 0.3333, 0.1667, 0.371], ["Si", 0.5, 0.5, 0.371], ["Si", 0.6667, 0.8333, 0.371], ["Si", 0.5, 1.0, 0.371], ["Si", 0.6667, 0.3333, 0.371], ["Si", 0.8333, 0.6667, 0.371], ["Si", 0.8333, 0.1667, 0.371], ["C", 0.1667, 0.6667, 0.3575], ["C", 0.3333, 0.0, 0.3575], ["C", 0.1667, 0.1667, 0.3575], ["C", 0.3333, 0.5, 0.3575], ["C", 0.5, 0.8333, 0.3575], ["C", 0.5, 0.3333, 0.3575], ["C", 0.6667, 0.6667, 0.3575], ["C", 0.8333, 0.0, 0.3575], ["C", 0.6667, 0.1667, 0.3575], ["C", 0.8333, 0.5, 0.3575], ["C", 0.0, 0.8333, 0.3575], ["C", 0.0, 0.3333, 0.3575], ["H", 0.1667, 0.6667, 0.3346], ["H", 0.3333, 0.0, 0.3346], ["H", 0.1667, 0.1667, 0.3346], ["H", 0.3333, 0.5, 0.3346], ["H", 0.5, 0.8333, 0.3346], ["H", 0.5, 0.3333, 0.3346], ["H", 0.6667, 0.6667, 0.3346], ["H", 0.8333, 0.0, 0.3346], ["H", 0.6667, 0.1667, 0.3346], ["H", 0.8333, 0.5, 0.3346], ["H", 0.0, 0.8333, 0.3346], ["H", 0.0, 0.3333, 0.3346], ["Si", 0.9894, 0.4871, 0.9998], ["Si", 0.1576, 0.8233, 0.0002], ["Si", 0.005, 0.9997, 0.0028], ["Si", 0.1657, 0.3334, 0.9997], ["Si", 0.3303, 0.6656, 0.001], ["Si", 0.3309, 0.1624, 0.9988], ["Si", 0.4974, 0.5016, 0.9998], ["Si", 0.6722, 0.8296, 0.0013], ["Si", 0.4954, 0.994, 0.9977], ["Si", 0.6604, 0.3268, 0.9966], ["Si", 0.8258, 0.657, 0.0005], ["Si", 0.8299, 0.1584, 0.998], ["C", 0.1592, 0.6589, 0.0133], ["C", 0.3293, 0.9938, 0.0127], ["C", 0.1703, 0.1682, 0.0139], ["C", 0.3312, 0.4988, 0.0141], ["C", 0.5018, 0.833, 0.0126], ["C", 0.4974, 0.3305, 0.0114], ["C", 0.6639, 0.6615, 0.0148], ["C", 0.8348, 0.9991, 0.0141], ["C", 0.663, 0.1619, 0.0107], ["C", 0.8262, 0.4918, 0.0133], ["C", 0.9939, 0.8264, 0.0142], ["C", 0.995, 0.3245, 0.0132], ["Si", 0.165, 0.6652, 0.0538], ["Si", 0.3329, 0.999, 0.0534], ["Si", 0.1682, 0.1676, 0.0541], ["Si", 0.333, 0.4997, 0.054], ["Si", 0.5004, 0.8339, 0.0536], ["Si", 0.4999, 0.3328, 0.053], ["Si", 0.6662, 0.6656, 0.0544], ["Si", 0.8337, 0.0005, 0.0542], ["Si", 0.6662, 0.1662, 0.0528], ["Si", 0.8314, 0.498, 0.0537], ["Si", 0.9987, 0.8316, 0.0543], ["Si", 0.9989, 0.3314, 0.0536], ["C", 0.1667, 0.5, 0.0672], ["C", 0.3333, 0.8333, 0.0672], ["C", 0.1667, 1.0, 0.0672], ["C", 0.3333, 0.3333, 0.0672], ["C", 0.5, 0.6667, 0.0672], ["C", 0.5, 0.1667, 0.0672], ["C", 0.6667, 0.5, 0.0672], ["C", 0.8333, 0.8333, 0.0672], ["C", 0.6667, 1.0, 0.0672], ["C", 0.8333, 0.3333, 0.0672], ["C", 0.0, 0.6667, 0.0672], ["C", 0.0, 0.1667, 0.0672], ["Si", 0.1667, 0.5, 0.1078], ["Si", 0.3333, 0.8333, 0.1078], ["Si", 0.1667, 1.0, 0.1078], ["Si", 0.3333, 0.3333, 0.1078], ["Si", 0.5, 0.6667, 0.1078], ["Si", 0.5, 0.1667, 0.1078], ["Si", 0.6667, 0.5, 0.1078], ["Si", 0.8333, 0.8333, 0.1078], ["Si", 0.6667, 1.0, 0.1078], ["Si", 0.8333, 0.3333, 0.1078], ["Si", 0.0, 0.6667, 0.1078], ["Si", 0.0, 0.1667, 0.1078], ["C", 0.1667, 0.6667, 0.1213], ["C", 0.3333, 0.0, 0.1213], ["C", 0.1667, 0.1667, 0.1213], ["C", 0.3333, 0.5, 0.1213], ["C", 0.5, 0.8333, 0.1213], ["C", 0.5, 0.3333, 0.1213], ["C", 0.6667, 0.6667, 0.1213], ["C", 0.8333, 0.0, 0.1213], ["C", 0.6667, 0.1667, 0.1213], ["C", 0.8333, 0.5, 0.1213], ["C", 0.0, 0.8333, 0.1213], ["C", 0.0, 0.3333, 0.1213], ["Si", 0.1667, 0.6667, 0.1617], ["Si", 0.3333, 0.0, 0.1617], ["Si", 0.1667, 0.1667, 0.1617], ["Si", 0.3333, 0.5, 0.1617], ["Si", 0.5, 0.8333, 0.1617], ["Si", 0.5, 0.3333, 0.1617], ["Si", 0.6667, 0.6667, 0.1617], ["Si", 0.8333, 0.0, 0.1617], ["Si", 0.6667, 0.1667, 0.1617], ["Si", 0.8333, 0.5, 0.1617], ["Si", 0.0, 0.8333, 0.1617], ["Si", 0.0, 0.3333, 0.1617], ["C", 1.0, 0.5, 0.175], ["C", 0.1667, 0.8333, 0.175], ["C", 0.0, 0.0, 0.175], ["C", 0.1667, 0.3333, 0.175], ["C", 0.3333, 0.6667, 0.175], ["C", 0.3333, 0.1667, 0.175], ["C", 0.5, 0.5, 0.175], ["C", 0.6667, 0.8333, 0.175], ["C", 0.5, 1.0, 0.175], ["C", 0.6667, 0.3333, 0.175], ["C", 0.8333, 0.6667, 0.175], ["C", 0.8333, 0.1667, 0.175], ["Si", 1.0, 0.5, 0.2156], ["Si", 0.1667, 0.8333, 0.2156], ["Si", 0.0, 0.0, 0.2156], ["Si", 0.1667, 0.3333, 0.2156], ["Si", 0.3333, 0.6667, 0.2156], ["Si", 0.3333, 0.1667, 0.2156], ["Si", 0.5, 0.5, 0.2156], ["Si", 0.6667, 0.8333, 0.2156], ["Si", 0.5, 1.0, 0.2156], ["Si", 0.6667, 0.3333, 0.2156], ["Si", 0.8333, 0.6667, 0.2156], ["Si", 0.8333, 0.1667, 0.2156], ["C", 0.1667, 0.6667, 0.2291], ["C", 0.3333, 0.0, 0.2291], ["C", 0.1667, 0.1667, 0.2291], ["C", 0.3333, 0.5, 0.2291], ["C", 0.5, 0.8333, 0.2291], ["C", 0.5, 0.3333, 0.2291], ["C", 0.6667, 0.6667, 0.2291], ["C", 0.8333, 0.0, 0.2291], ["C", 0.6667, 0.1667, 0.2291], ["C", 0.8333, 0.5, 0.2291], ["C", 0.0, 0.8333, 0.2291], ["C", 0.0, 0.3333, 0.2291], ["H", 0.1667, 0.6667, 0.252], ["H", 0.3333, 0.0, 0.252], ["H", 0.1667, 0.1667, 0.252], ["H", 0.3333, 0.5, 0.252], ["H", 0.5, 0.8333, 0.252], ["H", 0.5, 0.3333, 0.252], ["H", 0.6667, 0.6667, 0.252], ["H", 0.8333, 0.0, 0.252], ["H", 0.6667, 0.1667, 0.252], ["H", 0.8333, 0.5, 0.252], ["H", 0.0, 0.8333, 0.252], ["H", 0.0, 0.3333, 0.252], ["Si", 0.7814, 0.839, 0.8928], ["N", 0.6638, 0.6801, 0.9125], ["N", 0.3311, 0.668, 0.9646], ["N", 0.2051, 0.6928, 0.6744], ["Si", 0.824, 0.0164, 0.8392], ["Si", 0.1941, 0.6955, 0.638], ["N", 0.2451, 0.7644, 0.9179], ["N", 0.5151, 0.3712, 0.8715], ["Al", 0.1523, 0.8507, 0.7022], ["N", 0.9506, 0.4541, 0.9641], ["Al", 0.0132, 0.6879, 0.7825], ["N", 0.8131, 0.3716, 0.8757], ["Si", 0.6678, 0.6625, 0.9498], ["N", 0.7195, 0.0583, 0.8175], ["N", 0.119, 0.2274, 0.6892], ["N", 0.6886, 0.102, 0.8992], ["Si", 0.3403, 0.7761, 0.7972], ["N", 0.1073, 0.9851, 0.7203], ["N", 0.7886, 0.0794, 0.6861], ["N", 0.0252, 0.012, 0.9659], ["Si", 0.8036, 0.6938, 0.6939], ["Si", 0.3274, 0.5098, 0.9514], ["Al", 0.0825, 0.4307, 0.7487], ["Si", 0.4832, 0.1538, 0.945], ["Si", 0.599, 0.926, 0.7955], ["N", 0.2194, 0.4145, 0.7746], ["Si", 0.6835, 0.9934, 0.9253], ["N", 0.0981, 0.9134, 0.9175], ["N", 0.4354, 0.1131, 0.9091], ["N", 0.8065, 0.7781, 0.7288], ["N", 0.3363, 0.5218, 0.9155], ["N", 0.6921, 0.3484, 0.8245], ["N", 0.5175, 0.0218, 0.6215], ["N", 0.3633, 0.9045, 0.7194], ["N", 0.357, 0.6942, 0.6232], ["Si", 0.9565, 0.2186, 0.6968], ["N", 0.6483, 0.3865, 0.7345], ["N", 0.9364, 0.5888, 0.9184], ["Si", 0.8311, 0.7553, 0.8398], ["N", 0.3362, 0.1447, 0.6242], ["Si", 0.6453, 0.7616, 0.7403], ["N", 0.5584, 0.7774, 0.7117], ["N", 0.1802, 0.8364, 0.6231], ["N", 0.8775, 0.911, 0.8203], ["N", 0.2606, 0.5108, 0.722], ["Si", 0.3935, 0.1876, 0.8783], ["Al", 0.369, 0.6849, 0.693], ["N", 0.4302, 0.8688, 0.8713], ["N", 0.351, 0.7116, 0.7636], ["Si", 0.6534, 0.5133, 0.6402], ["Si", 0.2821, 0.3925, 0.697], ["Si", 0.4477, 0.8853, 0.7488], ["N", 0.9177, 0.6591, 0.8258], ["N", 0.4296, 0.3261, 0.7814], ["N", 0.8375, 0.9776, 0.9169], ["N", 0.6564, 0.5949, 0.8354], ["N", 0.024, 0.8654, 0.775], ["Si", 0.5262, 0.8693, 0.6334], ["N", 0.7019, 0.8835, 0.8633], ["Si", 0.0054, 0.9956, 0.794], ["Si", 0.182, 0.9878, 0.6387], ["N", 0.765, 0.239, 0.7706], ["Si", 0.3541, 0.5556, 0.7549], ["N", 0.3563, 0.5271, 0.6721], ["N", 0.1588, 0.8374, 0.8636], ["N", 0.3686, 0.2907, 0.7026], ["Si", 0.6737, 0.8941, 0.6861], ["N", 0.0419, 0.5342, 0.6252], ["Si", 0.7397, 0.5161, 0.8153], ["Al", 0.2157, 0.4656, 0.8829], ["Al", 0.6671, 0.1921, 0.8048], ["N", 0.9095, 0.8284, 0.8733], ["N", 0.1792, 0.3765, 0.6247], ["Al", 0.5655, 0.3484, 0.6984], ["N", 0.4849, 0.9923, 0.9589], ["N", 0.7803, 0.82, 0.6728], ["N", 0.6428, 0.3489, 0.6244], ["Si", 0.4757, 0.4909, 0.8546], ["Si", 0.0864, 0.7516, 0.9305], ["N", 0.1452, 0.1577, 0.8101], ["Si", 0.0925, 0.9321, 0.8811], ["Si", 0.8223, 0.4851, 0.9487], ["N", 0.7418, 0.5186, 0.7793], ["N", 0.2765, 0.3865, 0.8522], ["N", 0.5676, 0.1857, 0.6721], ["N", 0.9564, 0.3618, 0.6739], ["Si", 0.5217, 0.7978, 0.853], ["N", 0.1704, 0.7134, 0.8083], ["N", 0.8585, 0.2208, 0.6255], ["N", 0.1734, 0.36, 0.9633], ["Si", 0.6506, 0.3249, 0.8596], ["Si", 0.16, 0.9937, 0.9503], ["Al", 0.8714, 0.2257, 0.8826], ["N", 0.5262, 0.8262, 0.9222], ["N", 0.9653, 0.1628, 0.8559], ["Si", 0.8236, 0.8373, 0.6376], ["Al", 0.4379, 0.9952, 0.6853], ["Si", 0.3857, 0.8144, 0.9425], ["N", 0.512, 0.1452, 0.8582], ["N", 0.7174, 0.8313, 0.9656], ["Si", 0.2686, 0.2995, 0.7884], ["N", 0.0247, 0.3683, 0.9051], ["N", 0.9639, 0.6927, 0.6935], ["Al", 0.0031, 0.3301, 0.9455], ["Al", 0.7571, 0.1983, 0.6612], ["N", 0.8402, 0.1332, 0.9592], ["N", 0.677, 0.8574, 0.622], ["N", 0.5157, 0.8784, 0.6689], ["N", 0.6515, 0.9238, 0.7587], ["Si", 0.5073, 0.1766, 0.6367], ["N", 0.7959, 0.622, 0.9633], ["Si", 0.2058, 0.1265, 0.6979], ["N", 0.1257, 0.5924, 0.8686], ["N", 0.2394, 0.0034, 0.6739], ["Si", 0.3502, 0.5117, 0.6372], ["N", 0.0076, 0.9736, 0.6268], ["N", 0.4594, 0.9609, 0.7844], ["N", 0.4837, 0.7777, 0.8169], ["N", 0.8006, 0.6705, 0.6246], ["N", 0.6475, 0.3154, 0.9571], ["N", 0.673, 0.5217, 0.677], ["N", 0.4967, 0.5066, 0.6232], ["Si", 0.1466, 0.2064, 0.847], ["Si", 0.085, 0.6937, 0.8398], ["N", 0.1433, 0.8297, 0.9638], ["Si", 0.5219, 0.0466, 0.8853], ["N", 0.463, 0.6356, 0.8695], ["Si", 0.969, 0.9175, 0.7441], ["Si", 0.836, 0.1325, 0.7567], ["Si", 0.7943, 0.413, 0.757], ["Si", 0.5726, 0.4491, 0.7617], ["Si", 0.4964, 0.6639, 0.9057], ["Si", 0.2541, 0.7722, 0.8818], ["Si", 0.8698, 0.9865, 0.9526], ["Al", 0.0112, 0.5606, 0.6817], ["N", 0.3265, 0.1409, 0.961], ["N", 0.5328, 0.5909, 0.7548], ["N", 0.944, 0.2568, 0.7313], ["N", 0.939, 0.0454, 0.7645], ["N", 0.9818, 0.5312, 0.7568], ["N", 0.2065, 0.1146, 0.871], ["Si", 0.9672, 0.4898, 0.8927], ["N", 0.4968, 0.5327, 0.963], ["Si", 0.0171, 0.3668, 0.6376]]}, "structure_after_r2scan": {"lattice_angstrom": [[9.228, 5.328, 0.0], [-9.228, 5.328, 0.0], [0.0, 0.0, 46.721]], "sites_fractional": [["Si", 0.0068, 0.5106, 0.5875], ["Si", 0.17, 0.8368, 0.5858], ["Si", 0.0038, 0.001, 0.589], ["Si", 0.169, 0.3412, 0.5876], ["Si", 0.3388, 0.6745, 0.5847], ["Si", 0.3356, 0.1695, 0.587], ["Si", 0.5014, 0.5047, 0.5859], ["Si", 0.6717, 0.8412, 0.5852], ["Si", 0.5037, 0.0102, 0.5846], ["Si", 0.6664, 0.3416, 0.5873], ["Si", 0.8309, 0.6707, 0.5876], ["Si", 0.8373, 0.1787, 0.589], ["C", 0.1709, 0.6722, 0.5725], ["C", 0.3343, 0.0042, 0.572], ["C", 0.168, 0.171, 0.5753], ["C", 0.3354, 0.505, 0.5729], ["C", 0.5041, 0.841, 0.5724], ["C", 0.4999, 0.3371, 0.5727], ["C", 0.6676, 0.6714, 0.5722], ["C", 0.8402, 0.0092, 0.5745], ["C", 0.6712, 0.1763, 0.5733], ["C", 0.8362, 0.5059, 0.5748], ["C", 0.0009, 0.8353, 0.5736], ["C", 0.0032, 0.3408, 0.5736], ["Si", 0.167, 0.6673, 0.5323], ["Si", 0.3333, 0.0007, 0.5322], ["Si", 0.1664, 0.167, 0.5336], ["Si", 0.3335, 0.5005, 0.5325], ["Si", 0.5007, 0.8345, 0.5321], ["Si", 0.4996, 0.3334, 0.5326], ["Si", 0.6669, 0.6673, 0.5324], ["Si", 0.8357, 0.0023, 0.5334], ["Si", 0.6681, 0.1691, 0.5329], ["Si", 0.8338, 0.5008, 0.5333], ["Si", 0.9996, 0.8333, 0.533], ["Si", 0.0003, 0.3343, 0.5332], ["C", 0.1667, 0.5, 0.5193], ["C", 0.3333, 0.8333, 0.5193], ["C", 0.1667, 1.0, 0.5193], ["C", 0.3333, 0.3333, 0.5193], ["C", 0.5, 0.6667, 0.5193], ["C", 0.5, 0.1667, 0.5193], ["C", 0.6667, 0.5, 0.5193], ["C", 0.8333, 0.8333, 0.5193], ["C", 0.6667, 1.0, 0.5193], ["C", 0.8333, 0.3333, 0.5193], ["C", 0.0, 0.6667, 0.5193], ["C", 0.0, 0.1667, 0.5193], ["Si", 0.1667, 0.5, 0.4788], ["Si", 0.3333, 0.8333, 0.4788], ["Si", 0.1667, 1.0, 0.4788], ["Si", 0.3333, 0.3333, 0.4788], ["Si", 0.5, 0.6667, 0.4788], ["Si", 0.5, 0.1667, 0.4788], ["Si", 0.6667, 0.5, 0.4788], ["Si", 0.8333, 0.8333, 0.4788], ["Si", 0.6667, 1.0, 0.4788], ["Si", 0.8333, 0.3333, 0.4788], ["Si", 0.0, 0.6667, 0.4788], ["Si", 0.0, 0.1667, 0.4788], ["C", 0.1667, 0.6667, 0.4653], ["C", 0.3333, 0.0, 0.4653], ["C", 0.1667, 0.1667, 0.4653], ["C", 0.3333, 0.5, 0.4653], ["C", 0.5, 0.8333, 0.4653], ["C", 0.5, 0.3333, 0.4653], ["C", 0.6667, 0.6667, 0.4653], ["C", 0.8333, 0.0, 0.4653], ["C", 0.6667, 0.1667, 0.4653], ["C", 0.8333, 0.5, 0.4653], ["C", 0.0, 0.8333, 0.4653], ["C", 0.0, 0.3333, 0.4653], ["Si", 0.1667, 0.6667, 0.4249], ["Si", 0.3333, 0.0, 0.4249], ["Si", 0.1667, 0.1667, 0.4249], ["Si", 0.3333, 0.5, 0.4249], ["Si", 0.5, 0.8333, 0.4249], ["Si", 0.5, 0.3333, 0.4249], ["Si", 0.6667, 0.6667, 0.4249], ["Si", 0.8333, 0.0, 0.4249], ["Si", 0.6667, 0.1667, 0.4249], ["Si", 0.8333, 0.5, 0.4249], ["Si", 0.0, 0.8333, 0.4249], ["Si", 0.0, 0.3333, 0.4249], ["C", 1.0, 0.5, 0.4115], ["C", 0.1667, 0.8333, 0.4115], ["C", 0.0, 0.0, 0.4115], ["C", 0.1667, 0.3333, 0.4115], ["C", 0.3333, 0.6667, 0.4115], ["C", 0.3333, 0.1667, 0.4115], ["C", 0.5, 0.5, 0.4115], ["C", 0.6667, 0.8333, 0.4115], ["C", 0.5, 1.0, 0.4115], ["C", 0.6667, 0.3333, 0.4115], ["C", 0.8333, 0.6667, 0.4115], ["C", 0.8333, 0.1667, 0.4115], ["Si", 1.0, 0.5, 0.371], ["Si", 0.1667, 0.8333, 0.371], ["Si", 0.0, 0.0, 0.371], ["Si", 0.1667, 0.3333, 0.371], ["Si", 0.3333, 0.6667, 0.371], ["Si", 0.3333, 0.1667, 0.371], ["Si", 0.5, 0.5, 0.371], ["Si", 0.6667, 0.8333, 0.371], ["Si", 0.5, 1.0, 0.371], ["Si", 0.6667, 0.3333, 0.371], ["Si", 0.8333, 0.6667, 0.371], ["Si", 0.8333, 0.1667, 0.371], ["C", 0.1667, 0.6667, 0.3575], ["C", 0.3333, 0.0, 0.3575], ["C", 0.1667, 0.1667, 0.3575], ["C", 0.3333, 0.5, 0.3575], ["C", 0.5, 0.8333, 0.3575], ["C", 0.5, 0.3333, 0.3575], ["C", 0.6667, 0.6667, 0.3575], ["C", 0.8333, 0.0, 0.3575], ["C", 0.6667, 0.1667, 0.3575], ["C", 0.8333, 0.5, 0.3575], ["C", 0.0, 0.8333, 0.3575], ["C", 0.0, 0.3333, 0.3575], ["H", 0.1667, 0.6667, 0.3346], ["H", 0.3333, 0.0, 0.3346], ["H", 0.1667, 0.1667, 0.3346], ["H", 0.3333, 0.5, 0.3346], ["H", 0.5, 0.8333, 0.3346], ["H", 0.5, 0.3333, 0.3346], ["H", 0.6667, 0.6667, 0.3346], ["H", 0.8333, 0.0, 0.3346], ["H", 0.6667, 0.1667, 0.3346], ["H", 0.8333, 0.5, 0.3346], ["H", 0.0, 0.8333, 0.3346], ["H", 0.0, 0.3333, 0.3346], ["Si", 0.9894, 0.4858, 0.9998], ["Si", 0.1575, 0.8225, 0.0004], ["Si", 0.0047, 0.9984, 0.0028], ["Si", 0.1657, 0.3326, 0.9998], ["Si", 0.3299, 0.6647, 0.001], ["Si", 0.3303, 0.1606, 0.9989], ["Si", 0.4971, 0.5004, 0.9999], ["Si", 0.6719, 0.8278, 0.0013], ["Si", 0.4947, 0.9925, 0.9979], ["Si", 0.6603, 0.3256, 0.9967], ["Si", 0.8258, 0.6559, 0.0005], ["Si", 0.8294, 0.1567, 0.998], ["C", 0.1592, 0.6579, 0.0133], ["C", 0.3292, 0.9929, 0.0129], ["C", 0.1698, 0.1671, 0.0139], ["C", 0.3312, 0.4979, 0.0141], ["C", 0.5017, 0.8316, 0.0126], ["C", 0.4973, 0.3295, 0.0114], ["C", 0.6638, 0.6601, 0.0149], ["C", 0.8344, 0.9977, 0.0142], ["C", 0.663, 0.1608, 0.0107], ["C", 0.8264, 0.4909, 0.0134], ["C", 0.9938, 0.8255, 0.0141], ["C", 0.995, 0.3234, 0.0133], ["Si", 0.1648, 0.6649, 0.0537], ["Si", 0.3327, 0.9986, 0.0534], ["Si", 0.1681, 0.1675, 0.054], ["Si", 0.333, 0.4995, 0.054], ["Si", 0.5005, 0.8337, 0.0535], ["Si", 0.4997, 0.3327, 0.053], ["Si", 0.6661, 0.6654, 0.0544], ["Si", 0.8337, 0.0003, 0.0542], ["Si", 0.6663, 0.166, 0.0528], ["Si", 0.8314, 0.4979, 0.0537], ["Si", 0.9984, 0.8313, 0.0542], ["Si", 0.9988, 0.331, 0.0536], ["C", 0.1667, 0.5, 0.0672], ["C", 0.3333, 0.8333, 0.0672], ["C", 0.1667, 1.0, 0.0672], ["C", 0.3333, 0.3333, 0.0672], ["C", 0.5, 0.6667, 0.0672], ["C", 0.5, 0.1667, 0.0672], ["C", 0.6667, 0.5, 0.0672], ["C", 0.8333, 0.8333, 0.0672], ["C", 0.6667, 1.0, 0.0672], ["C", 0.8333, 0.3333, 0.0672], ["C", 0.0, 0.6667, 0.0672], ["C", 0.0, 0.1667, 0.0672], ["Si", 0.1667, 0.5, 0.1078], ["Si", 0.3333, 0.8333, 0.1078], ["Si", 0.1667, 1.0, 0.1078], ["Si", 0.3333, 0.3333, 0.1078], ["Si", 0.5, 0.6667, 0.1078], ["Si", 0.5, 0.1667, 0.1078], ["Si", 0.6667, 0.5, 0.1078], ["Si", 0.8333, 0.8333, 0.1078], ["Si", 0.6667, 1.0, 0.1078], ["Si", 0.8333, 0.3333, 0.1078], ["Si", 0.0, 0.6667, 0.1078], ["Si", 0.0, 0.1667, 0.1078], ["C", 0.1667, 0.6667, 0.1213], ["C", 0.3333, 0.0, 0.1213], ["C", 0.1667, 0.1667, 0.1213], ["C", 0.3333, 0.5, 0.1213], ["C", 0.5, 0.8333, 0.1213], ["C", 0.5, 0.3333, 0.1213], ["C", 0.6667, 0.6667, 0.1213], ["C", 0.8333, 0.0, 0.1213], ["C", 0.6667, 0.1667, 0.1213], ["C", 0.8333, 0.5, 0.1213], ["C", 0.0, 0.8333, 0.1213], ["C", 0.0, 0.3333, 0.1213], ["Si", 0.1667, 0.6667, 0.1617], ["Si", 0.3333, 0.0, 0.1617], ["Si", 0.1667, 0.1667, 0.1617], ["Si", 0.3333, 0.5, 0.1617], ["Si", 0.5, 0.8333, 0.1617], ["Si", 0.5, 0.3333, 0.1617], ["Si", 0.6667, 0.6667, 0.1617], ["Si", 0.8333, 0.0, 0.1617], ["Si", 0.6667, 0.1667, 0.1617], ["Si", 0.8333, 0.5, 0.1617], ["Si", 0.0, 0.8333, 0.1617], ["Si", 0.0, 0.3333, 0.1617], ["C", 1.0, 0.5, 0.175], ["C", 0.1667, 0.8333, 0.175], ["C", 0.0, 0.0, 0.175], ["C", 0.1667, 0.3333, 0.175], ["C", 0.3333, 0.6667, 0.175], ["C", 0.3333, 0.1667, 0.175], ["C", 0.5, 0.5, 0.175], ["C", 0.6667, 0.8333, 0.175], ["C", 0.5, 1.0, 0.175], ["C", 0.6667, 0.3333, 0.175], ["C", 0.8333, 0.6667, 0.175], ["C", 0.8333, 0.1667, 0.175], ["Si", 1.0, 0.5, 0.2156], ["Si", 0.1667, 0.8333, 0.2156], ["Si", 0.0, 0.0, 0.2156], ["Si", 0.1667, 0.3333, 0.2156], ["Si", 0.3333, 0.6667, 0.2156], ["Si", 0.3333, 0.1667, 0.2156], ["Si", 0.5, 0.5, 0.2156], ["Si", 0.6667, 0.8333, 0.2156], ["Si", 0.5, 1.0, 0.2156], ["Si", 0.6667, 0.3333, 0.2156], ["Si", 0.8333, 0.6667, 0.2156], ["Si", 0.8333, 0.1667, 0.2156], ["C", 0.1667, 0.6667, 0.2291], ["C", 0.3333, 0.0, 0.2291], ["C", 0.1667, 0.1667, 0.2291], ["C", 0.3333, 0.5, 0.2291], ["C", 0.5, 0.8333, 0.2291], ["C", 0.5, 0.3333, 0.2291], ["C", 0.6667, 0.6667, 0.2291], ["C", 0.8333, 0.0, 0.2291], ["C", 0.6667, 0.1667, 0.2291], ["C", 0.8333, 0.5, 0.2291], ["C", 0.0, 0.8333, 0.2291], ["C", 0.0, 0.3333, 0.2291], ["H", 0.1667, 0.6667, 0.252], ["H", 0.3333, 0.0, 0.252], ["H", 0.1667, 0.1667, 0.252], ["H", 0.3333, 0.5, 0.252], ["H", 0.5, 0.8333, 0.252], ["H", 0.5, 0.3333, 0.252], ["H", 0.6667, 0.6667, 0.252], ["H", 0.8333, 0.0, 0.252], ["H", 0.6667, 0.1667, 0.252], ["H", 0.8333, 0.5, 0.252], ["H", 0.0, 0.8333, 0.252], ["H", 0.0, 0.3333, 0.252], ["Si", 0.7802, 0.8356, 0.8926], ["N", 0.6625, 0.678, 0.9126], ["N", 0.3307, 0.6671, 0.9645], ["N", 0.2004, 0.6883, 0.6747], ["Si", 0.8231, 0.0119, 0.839], ["Si", 0.1901, 0.6915, 0.6383], ["N", 0.245, 0.7629, 0.9179], ["N", 0.515, 0.367, 0.8718], ["Al", 0.1467, 0.8453, 0.7018], ["N", 0.9475, 0.4486, 0.9643], ["Al", 0.0134, 0.6821, 0.7818], ["N", 0.8129, 0.3682, 0.876], ["Si", 0.6673, 0.6601, 0.9498], ["N", 0.7187, 0.054, 0.8173], ["N", 0.1153, 0.2219, 0.689], ["N", 0.6887, 0.0996, 0.8989], ["Si", 0.3383, 0.771, 0.7971], ["N", 0.102, 0.979, 0.7199], ["N", 0.7851, 0.074, 0.6855], ["N", 0.0255, 0.0114, 0.9659], ["Si", 0.7992, 0.6878, 0.694], ["Si", 0.3271, 0.509, 0.9514], ["Al", 0.0765, 0.421, 0.7487], ["Si", 0.4819, 0.1505, 0.9449], ["Si", 0.5973, 0.9215, 0.7955], ["N", 0.2147, 0.4083, 0.7744], ["Si", 0.6844, 0.9926, 0.9251], ["N", 0.0978, 0.9109, 0.9174], ["N", 0.434, 0.1082, 0.9092], ["N", 0.8022, 0.773, 0.7288], ["N", 0.3353, 0.521, 0.9156], ["N", 0.6914, 0.3438, 0.8246], ["N", 0.5159, 0.0188, 0.6217], ["N", 0.3615, 0.9013, 0.7194], ["N", 0.3545, 0.6906, 0.6235], ["Si", 0.9526, 0.2124, 0.6966], ["N", 0.6449, 0.3812, 0.7344], ["N", 0.9375, 0.5848, 0.9187], ["Si", 0.8286, 0.7503, 0.8399], ["N", 0.3343, 0.1411, 0.6242], ["Si", 0.641, 0.7556, 0.7402], ["N", 0.5548, 0.7714, 0.7116], ["N", 0.1783, 0.8332, 0.6232], ["N", 0.8759, 0.9053, 0.8203], ["N", 0.2552, 0.5039, 0.7218], ["Si", 0.3932, 0.1831, 0.8781], ["Al", 0.3649, 0.6797, 0.6933], ["N", 0.4291, 0.8643, 0.8715], ["N", 0.3488, 0.7072, 0.7635], ["Si", 0.65, 0.5096, 0.6401], ["Si", 0.278, 0.387, 0.6968], ["Si", 0.4457, 0.8818, 0.7488], ["N", 0.9151, 0.6535, 0.8263], ["N", 0.4259, 0.3196, 0.7811], ["N", 0.8372, 0.9747, 0.9168], ["N", 0.6538, 0.5889, 0.8354], ["N", 0.021, 0.8586, 0.7748], ["Si", 0.5234, 0.8654, 0.6335], ["N", 0.7007, 0.8784, 0.8631], ["Si", 0.0034, 0.9894, 0.7939], ["Si", 0.1797, 0.9848, 0.6387], ["N", 0.76, 0.2319, 0.7703], ["Si", 0.3495, 0.5495, 0.7547], ["N", 0.352, 0.5225, 0.6721], ["N", 0.1553, 0.8306, 0.8638], ["N", 0.3645, 0.2854, 0.7022], ["Si", 0.6701, 0.8886, 0.6861], ["N", 0.0412, 0.5312, 0.625], ["Si", 0.7377, 0.5111, 0.8153], ["Al", 0.2179, 0.4648, 0.8825], ["Al", 0.6646, 0.187, 0.8047], ["N", 0.9083, 0.8244, 0.8733], ["N", 0.1774, 0.3746, 0.6246], ["Al", 0.5617, 0.3437, 0.6985], ["N", 0.484, 0.9907, 0.9592], ["N", 0.7761, 0.8143, 0.6728], ["N", 0.6387, 0.3456, 0.6244], ["Si", 0.4747, 0.4861, 0.8546], ["Si", 0.0867, 0.7496, 0.9306], ["N", 0.1429, 0.1522, 0.8101], ["Si", 0.0915, 0.9283, 0.881], ["Si", 0.8216, 0.4821, 0.9486], ["N", 0.7372, 0.5114, 0.7793], ["N", 0.276, 0.3818, 0.8522], ["N", 0.5652, 0.1807, 0.6721], ["N", 0.9547, 0.3579, 0.6739], ["Si", 0.5199, 0.7934, 0.8529], ["N", 0.1678, 0.7069, 0.8082], ["N", 0.8561, 0.2195, 0.6253], ["N", 0.1733, 0.3593, 0.9634], ["Si", 0.6502, 0.3212, 0.8597], ["Si", 0.1593, 0.9919, 0.9502], ["Al", 0.8716, 0.2223, 0.8824], ["N", 0.5266, 0.8258, 0.9222], ["N", 0.9642, 0.1578, 0.8558], ["Si", 0.8209, 0.8339, 0.6378], ["Al", 0.4362, 0.9903, 0.6855], ["Si", 0.386, 0.8133, 0.9423], ["N", 0.5119, 0.1408, 0.8583], ["N", 0.7192, 0.8287, 0.9658], ["Si", 0.2651, 0.2938, 0.7882], ["N", 0.0246, 0.3646, 0.9052], ["N", 0.959, 0.6862, 0.6937], ["Al", 0.0028, 0.327, 0.9454], ["Al", 0.7549, 0.1945, 0.661], ["N", 0.8395, 0.1301, 0.9592], ["N", 0.6745, 0.8544, 0.6222], ["N", 0.5115, 0.8724, 0.669], ["N", 0.6491, 0.9197, 0.7584], ["Si", 0.5049, 0.1725, 0.6368], ["N", 0.7943, 0.6181, 0.9634], ["Si", 0.2017, 0.1212, 0.6978], ["N", 0.127, 0.5875, 0.8687], ["N", 0.2359, 0.9995, 0.6739], ["Si", 0.3477, 0.5092, 0.6372], ["N", 0.0052, 0.9689, 0.6267], ["N", 0.4577, 0.9558, 0.7846], ["N", 0.4817, 0.7734, 0.8169], ["N", 0.7976, 0.6673, 0.6245], ["N", 0.6467, 0.3133, 0.957], ["N", 0.6686, 0.5165, 0.6769], ["N", 0.4942, 0.5042, 0.6232], ["Si", 0.1453, 0.2017, 0.8469], ["Si", 0.0833, 0.6884, 0.8397], ["N", 0.1423, 0.8285, 0.9639], ["Si", 0.5211, 0.042, 0.8853], ["N", 0.4614, 0.6308, 0.8695], ["Si", 0.9652, 0.911, 0.7441], ["Si", 0.8296, 0.1231, 0.7565], ["Si", 0.7898, 0.4056, 0.757], ["Si", 0.5687, 0.4431, 0.7615], ["Si", 0.4955, 0.6627, 0.9057], ["Si", 0.2532, 0.768, 0.8818], ["Si", 0.8696, 0.9838, 0.9525], ["Al", 0.0085, 0.5542, 0.6833], ["N", 0.3261, 0.1384, 0.9611], ["N", 0.5282, 0.5851, 0.7548], ["N", 0.9385, 0.2478, 0.7311], ["N", 0.935, 0.0385, 0.7646], ["N", 0.9778, 0.5232, 0.7567], ["N", 0.2064, 0.1102, 0.8709], ["Si", 0.9679, 0.4862, 0.8926], ["N", 0.4964, 0.5326, 0.9632], ["Si", 0.0151, 0.3643, 0.6376]]}, "definitions": "The barrier for holes is the channel's valence edge less the insulator's, and that for electrons is the insulator's conduction edge less the channel's. By our own rule, the glass's valence edge passes over one filled level for every 20 anions, which in oxides usually puts it 0.2 to 0.7 eV under the highest, and with nitrogen can put it further. Its conduction edge passes over up to as many empty levels that are spread over fewer than ten atoms.", "run_times": ["r²SCAN and HSE06 on the channel's crystal (8 atoms): 8 s on 16 vCPUs (Intel Xeon).", "melt, quench and vibrations of the glass with PET-MAD, 6 runs (136 atoms): 3,605 to 3,691 s each on 4 vCPUs (AMD EPYC).", "r²SCAN relaxation of the glass in the DFT code, 5 runs (136 atoms): 85 to 642 s each on 16 vCPUs (AMD EPYC, Intel Xeon).", "levels of the glass in the DFT code, once with HSE06 and twice with dielectric-dependent PBE0, 5 runs (136 atoms): 170 to 253 s each on 16 vCPUs (AMD EPYC).", "r²SCAN relaxation of the glass in the DFT code, with no result: 170 s on 16 vCPUs (AMD EPYC).", "melt and quench of the insulator on the channel with PET-MAD, 10 runs (312 atoms): 1,284 to 2,610 s each on 16 vCPUs (AMD EPYC).", "r²SCAN relaxation of the stack in the DFT code, 10 runs (408 atoms): 209 to 476 s each on 16 vCPUs (AMD EPYC, Intel Xeon)."]}